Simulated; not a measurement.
{"formula": "C6H8O4Zn", "space_group": "P-1", "property": "orbital make-up of the electronic states", "method": {"name": "r²SCAN+rVV10, with Löwdin's projections of the states", "program": "our DFT code", "known_error": "In our tests on 61 crystals, our DFT code and VASP agreed within 0.05 eV on a centre and 1 point on a share nine times in ten, but another choice of orbitals often changes a share by 10 to 60% of itself, and typically moves a centre by 0.1 eV, or by 0.3 for an early metal's d and 0.7 for a metal's p."}, "notes": ["Our DFT code projects the states on free atoms' orbitals, made orthogonal by Löwdin's method, and our own script averages over energy, so counts and shares are approximate.", "A shell's centre is the mean energy of the middle 80% of its filled states, over all its element's atoms, and its marks are the means around their 10% and 90% points. Its count includes its share of the bonds, so a formally empty shell has one too.", "What a shell has below the lowest energy that is counted, as in the 2s bands of N, O and F, is left out, so its count can be short.", "In our tests against measurement (in arXiv:1505.05245 and arXiv:2007.11150), r²SCAN put the d states of Zn and Cd 1.6 to 3.2 eV too high.", "Energies are from the valence-band top, and states are counted down to −12 eV, or −17 for Zn 3d. A shell may have gaps between its marks, so its centre is a mean and needn't be a level. Weight in a distant band can pull a mark far out, and the centre too.", "The shares of the highest filled and the lowest empty state are means over any states that are degenerate with them. Those within 0.3 eV can differ, since a flatter band nearby can outweigh that state.", "The rest of the states lies in shells that aren't named, such as most elements' outer s, or in no orbital, as between the atoms. Most metals' empty p shells aren't projected on, so their neighbours' counts and shares take in part of that weight.", "The remaining notes are on the crystal's structure and ground state.", "Another structure of this formula may hold other molecules, as an isomer does, and then isn't a form of the same compound.", "The gap in r²SCAN+rVV10 is typically 20 to 30% too narrow, by our tests."], "structure": {"cell": {"a": 4.813, "b": 6.594, "c": 11.42, "alpha": 106.17, "beta": 94.13, "gamma": 94.55}, "sites": [["Zn", "2i", 0.2445, 0.2034, 0.0883], ["H", "2i", 0.0859, 0.8032, 0.3346], ["H", "2i", 0.0866, 0.8377, 0.6154], ["H", "2i", 0.1971, 0.4491, 0.5663], ["H", "2i", 0.2551, 1.0009, 0.5372], ["H", "2i", 0.4333, 0.9569, 0.6683], ["H", "2i", 0.4989, 0.3118, 0.5633], ["H", "2i", 0.5087, 0.3539, 0.7851], ["H", "2i", 0.5209, 0.5831, 0.6439], ["C", "2i", 0.0496, 0.1223, 0.827], ["C", "2i", 0.1137, 0.174, 0.7097], ["C", "2i", 0.1933, 0.5639, 0.8187], ["C", "2i", 0.2304, 0.9803, 0.6275], ["C", "2i", 0.3149, 0.3761, 0.7367], ["C", "2i", 0.3867, 0.4334, 0.6206], ["O", "2i", 0.0694, 0.4508, 0.1783], ["O", "2i", 0.1678, 0.0022, 0.1788], ["O", "2i", 0.2219, 0.2008, 0.9199], ["O", "2i", 0.3469, 0.7313, 0.8766]], "relaxed_in": "r²SCAN+rVV10", "starting_structure": "a measured one from the Crystallography Open Database"}, "values": {"filled_shells": {"Zn 3d": {"electrons_per_atom": 9.9, "centre_eV": -3.88, "lower_mark_eV": -5.7, "upper_mark_eV": -2.2}, "H 1s": {"electrons_per_atom": 0.7, "centre_eV": -4.3, "lower_mark_eV": -9.9, "upper_mark_eV": -1.7}, "C 2p": {"electrons_per_atom": 2.7, "centre_eV": -4.15, "lower_mark_eV": -7.9, "upper_mark_eV": -1.6}, "O 2p": {"electrons_per_atom": 4.8, "centre_eV": -3.03, "lower_mark_eV": -7.3, "upper_mark_eV": -0.3}}, "shares_within_0.3_eV_of_the_valence_band_top_percent": {"O 2p": 71, "C 2p": 14, "Zn 3d": 10, "H 1s": 3, "the rest": 3}, "shares_within_0.3_eV_of_the_conduction_band_bottom_percent": {"C 2p": 48, "O 2p": 29, "H 1s": 7, "the rest": 16}, "shares_of_the_highest_filled_state_percent": {"O 2p": 61, "C 2p": 22, "Zn 3d": 11, "H 1s": 3, "the rest": 4}, "shares_of_the_lowest_empty_state_percent": {"C 2p": 34, "O 2p": 24, "H 1s": 17, "the rest": 26}}, "ground_state": {"method": "r²SCAN+rVV10", "program": "our DFT code", "energy_above_hull_meV_per_atom": 102, "magnetic_order": "none"}, "notes_on_the_results": {"notes": ["The remaining notes are on the crystal's structure and ground state.", "Another structure of this formula, a measured one (COD 4106603) in space group P2/c, lies 7 meV per atom below the crystal."]}, "run_times": {"this_property": ["Our DFT code, r²SCAN+rVV10 single point with density of states (38 atoms, 72 k-points, 540-point k-mesh for the density of states): 64 s on 16 vCPUs (AMD EPYC)."]}}